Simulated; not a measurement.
{"series": "Guests put into the same voids of amorphous TiN, in which only the guest changes", "guest": "In", "host": "amorphous TiN", "what": "One extra In atom, put in turn into each cell's roomiest void and the roomiest that lies 4.5 Å or more from that, and the lowest way that was found out of the place in which it comes to rest. That can be the site of a host atom, which it has pushed away. These are single hops, often uphill or with neighbours moving too, and not a path across the film.", "method": "Plane-wave PAW DFT in our DFT code, in neutral cells at the host's own lattice, with a Gaussian smearing of 0.1 eV and no vibrational terms. r²SCAN relaxed the atoms to about 0.025 eV/Å, and ran climbing-image elastic bands to 0.06, at the one k-point (¼, ¼, ¼) and without the program's default test that a top has only one unstable direction. Its energies are single points with a search for lower electronic states, on a shifted 2×2×2 mesh, with a smooth cutoff centred on 510 eV, and are extrapolated to no smearing. PBEsol and RPBE have the same structures, scaled to the host's volume in that functional, with no relaxation or search of their own, so a very low barrier can come out negative. They start from r²SCAN's state, or for a foreign guest from V to Ni afresh, with a moment on it.", "search": "The learned potential PET-MAD-S 1.6 let the guest fall, up to six times, to any lower state that it found within 2 Å or behind a barrier under 0.3 eV. It then pulled it in up to 16 directions until it rested in a well 2 Å or more away, and relaxed up to six of those paths. r²SCAN ran up to four of the lowest. From r²SCAN's start, another learned potential then made bands to up to 32 points around the guest, and r²SCAN ran up to three of the lowest. Where r²SCAN met a lower start, both searches proposed again from there, for up to six rounds in all. r²SCAN's lowest band from the last start that moves the guest 1.8 Å or more is given, with any that ends in a well preferred. In 3 of the voids a like guest's result pointed to a much lower path or site, so its path, or its whole structure with this guest in its place, was tried too, with more rounds from any lower start. ", "definitions": "The solution energy is the cell's with the guest, less the host's and that of an atom of the guest's element. Where the host relaxed to a lower state once the guest was taken out, that state is the reference (host_settled_by_eV). The barrier is the path's top over its start, and the top over the element is the sum of those two. Any settling of the glass along the path counts in its top and end. Where the guest's resting place includes the chief moves of a still lower state, which the same cell reached once a guest was taken out in another run, that one is the reference (host_settled_in_another_run_by_eV). An element's reference is its crystal, relaxed in each functional: body-centred tetragonal In. A rate is (kT/h) exp(−barrier/kT), with that prefactor assumed, for a guest that is already at the start. It ignores the hop back, and so is no rate of diffusion. Neighbours lie within 0.45 Å of the sum of the two covalent radii. Charges and volumes are Bader's, and are null where the program warned of unstable basins at or beside the guest, and for Be, whose charges proved erratic. Moments are Hirshfeld's, and in a host that is otherwise no magnet a small one on the cell alone may be an artefact. atoms_near lists those within 3.6 Å of the guest, by their x, y and z from it in Å. band is at the one k-point, and gives each image's distance of the guest from its start in Å, and its energy in eV. Of the other bands, an unfinished one was usually stopped as too high, so its top is no saddle, and one to no well ends under 0.05 eV below its top. band's_warnings are the program's own codes. estimated_change_at_a_relaxed_volume_eV comes from the pressures and the bulk modulus, and isn't included in any value.", "lab_check": "This missed its check. It rests on three loose measurements of Cu's activation energy, with a mark of 25% on average. The last probably includes the energy of solution, and our mean top over the element is 58% under it. We found no value that we could use for amorphous Ta–N, Ta–Si–N, Ti–Si–N, W–N or a carbide. In 32 scored cases in metallic glasses the same barrier was on average 53% off, and too low in all. So these single hops' barriers and rates shouldn't be taken for those of long-range diffusion. No solution energy was checked.", "known_errors": "Sites differ, so in nitrides and carbides a case's mean solution energy has a standard error of about 0.24 eV (34% of its typical size), and its mean barrier one of 0.23 eV (18%). In other hosts those are 0.16 eV (26%) and 0.18 eV (16%). A missed path leaves a barrier too high, and a missed site leaves a solution energy too high and usually its barrier too low. A settling of the glass that no run exposed counts as binding, and leaves a solution energy too low. The later rounds of the search lowered the first round's top by over 0.1 eV in 161 of 791 voids. In 5% of hops the motion across the top is chiefly the host's, so the barrier of the guest's own step may differ. In 15 cases, a search twice as hard from another seed moved 90 solution energies by a mean of 0.24 eV (31% of their mean size): 22 down and 14 up by over 0.1 eV, and at worst by 2.0. It moved 88 barriers by a mean of 0.29 eV (22% of their mean size): 22 down and 24 up by over 0.1 eV, and at worst by 2.5. It moved those 15 cases' mean barriers by a mean of 0.16 eV (12% of their mean size). Going from the one k-point to the mesh moved 1309 barriers of voids and vacancies by a mean of 0.05 eV (5% of their mean size), and a 3×3×3 mesh then moved 16 voids' barriers by a mean of 0.02 eV (1% of their mean size). VASP's r²SCAN, on the same structures, differed from 23 barriers by a mean of 0.005 eV (0.5% of their mean size). The test of a top's order left 13 voids' barriers unchanged, 12 of them in metallic glasses. Three more, in trial cells of nitrides, gave no comparison, as the repeat found a lower start. No larger cell was tried.", "the_host": {"cells": "2 periodic cells with no surface, chosen from four or five for a low energy and no strong Bragg peak, though so small a cell can be partly ordered or demixed. Learned potentials quenched them from the melt (PET-MAD-S 1.6 at about 700 and 2000 K/ps), with springs to keep hot anions from pairing. The learned PET-MAD-S 1.6 annealed each briefly and kept whichever of 340 or more local disturbances, swaps of unlike atoms among them, lowered it, and r²SCAN relaxed it to about zero stress. Such a glass can still settle further, and a deposited film can be more porous, less pure or crystalline.", "atoms_in_a_cell": {"N": 60, "Ti": 60}, "in_r²SCAN_without_spin": {"density_g_cm3": 4.77, "one_cell's_rough_bulk_modulus_GPa": 200, "states_at_the_Fermi_level_per_eV_and_atom": 0.4, "mean_Bader_charges_e": {"N": -1.73, "Ti": 1.73}}}, "over_the_voids": {"solution_energy_eV": {"count": 3, "mean": {"r²SCAN": 1.34, "PBEsol": 0.96, "RPBE": 1.66}, "r²SCAN's_range": [2.45], "r²SCAN's_standard_error": 0.68, "methods'_agreement_beyond_0.05_eV": {"on_each_member's_sign": {"agree": 2, "disagree": 1}, "on_each_pair's_order": {"agree": 3, "disagree": 0}}}, "barrier_eV": {"count": 3, "mean": {"r²SCAN": 2.34, "PBEsol": 2.34, "RPBE": 2.03}, "r²SCAN's_range": [1.42, 2.87], "r²SCAN's_standard_error": 0.46, "methods'_agreement_beyond_0.05_eV": {"on_each_member's_sign": {"agree": 3, "disagree": 0}, "on_each_pair's_order": {"agree": 3, "disagree": 0}}}, "top_over_the_element_eV": {"count": 3, "mean": {"r²SCAN": 3.67, "PBEsol": 3.3, "RPBE": 3.68}, "r²SCAN's_range": [2.97, 4.17], "r²SCAN's_standard_error": 0.36, "methods'_agreement_beyond_0.05_eV": {"on_each_member's_sign": {"agree": 3, "disagree": 0}, "on_each_pair's_order": {"agree": 2, "disagree": 1}}}}, "voids": [{"cell": 1, "solution_energy_eV": {"r²SCAN": 2.45, "PBEsol": 2.15, "RPBE": 2.63}, "barrier_eV": {"r²SCAN": 1.42, "PBEsol": 1.5, "RPBE": 1.22}, "top_over_the_element_eV": {"r²SCAN": 3.88, "PBEsol": 3.65, "RPBE": 3.85}, "end_over_start_eV": {"r²SCAN": 0.64, "PBEsol": 0.66, "RPBE": 0.58}, "log10_of_the_hop's_rate_per_s": {"100 °C": {"r²SCAN": -6.3, "PBEsol": -7.4, "RPBE": -3.6, "spread": 3.8}, "400 °C": {"r²SCAN": 2.5, "PBEsol": 1.9, "RPBE": 4.0, "spread": 2.1}}, "in_r²SCAN": {"start's_distance_from_the_void_Å": 0.5, "at_the_start": {"neighbours": {"N": {"count": 2, "shortest_Å": 2.17, "mean_Å": 2.31}, "Ti": {"count": 9, "shortest_Å": 2.56, "mean_Å": 2.93}}, "charge_e": -0.19, "volume_Å³": 21.6, "moment_μB": 0.0}, "host_atoms_displaced_over_1_Å_at_the_start": {"N": 1}, "rise_in_the_cell's_pressure_on_insertion_GPa": 2.38, "estimated_change_at_a_relaxed_volume_eV": {"solution_energy": -0.11, "barrier": -0.14}, "at_the_top": {"neighbours": {"N": {"count": 3, "shortest_Å": 2.18, "mean_Å": 2.42}, "Ti": {"count": 8, "shortest_Å": 2.55, "mean_Å": 2.84}}, "charge_e": 0.09, "volume_Å³": 19.2, "moment_μB": 0.0, "atoms_near": "N 2.12 -0.26 -0.41; N 0.28 -2.07 1.43; N 0.00 -1.88 -1.70; Ti -0.58 2.02 1.45; N -1.35 0.28 2.19; Ti -1.66 -2.04 0.65; Ti 2.07 1.95 -0.13; Ti 1.68 -2.30 -0.23; Ti -1.29 -0.48 -2.54; Ti -2.79 0.51 0.60; Ti 1.44 -0.37 -2.50; N 1.18 1.77 -2.20; Ti -0.67 2.52 -1.65; N 0.34 3.22 0.13; N -2.16 2.52 0.53; Ti 3.30 -0.55 1.30; N -3.23 -1.55 -0.32"}, "moving_most_across_the_top": "N, 3.4 Å from the guest", "at_the_end": {"neighbours": {"N": {"count": 1, "shortest_Å": 2.32, "mean_Å": 2.32}, "Ti": {"count": 9, "shortest_Å": 2.67, "mean_Å": 2.8}}, "charge_e": -0.65, "volume_Å³": 21.7, "moment_μB": 0.0}, "jump_Å": 3.22, "neighbours_left_behind": 9, "other_atoms_that_moved_over_1_Å": ["N 3.0", "N 2.7", "Ti 1.5", "Ti 1.3", "Ti 1.2", "Ti 1.2"], "band": [[0.0, 0.0], [0.2, 0.51], [0.3, 1.03], [1.1, 1.45], [1.5, 1.55], [1.6, 0.97], [1.7, 0.55], [1.9, 0.36], [2.5, 1.3], [3.1, 1.11], [3.2, 0.66]], "band's_warnings": ["neb_end_point"], "other_bands'_tops_eV": ["2.52"], "moved_with_spin": false, "rise_in_the_cell's_pressure_from_start_to_top_GPa": 1.2}}, {"cell": 1, "no_barrier": "The cell has largely crystallised around this guest, so this place gives no value."}, {"cell": 2, "barrier_eV": {"r²SCAN": 2.87, "PBEsol": 3.04, "RPBE": 2.46}, "end_over_start_eV": {"r²SCAN": 2.7, "PBEsol": 2.84, "RPBE": 2.34}, "log10_of_the_hop's_rate_per_s": {"100 °C": {"r²SCAN": -25.9, "PBEsol": -28.2, "RPBE": -20.3, "spread": 7.9}, "400 °C": {"r²SCAN": -8.4, "PBEsol": -9.6, "RPBE": -5.3, "spread": 4.3}}, "host_settled_in_another_run_by_eV": {"r²SCAN": 0.24}, "in_r²SCAN": {"start's_distance_from_the_void_Å": 0.7, "at_the_start": {"neighbours": {"N": {"count": 1, "shortest_Å": 2.3, "mean_Å": 2.3}, "Ti": {"count": 9, "shortest_Å": 2.77, "mean_Å": 3.03}}, "charge_e": -0.44, "volume_Å³": 24.5, "moment_μB": 0.0, "atoms_near": "N -0.62 2.09 0.75; Ti 2.39 0.70 1.20; Ti 1.73 -2.12 0.47; Ti 0.71 2.69 -0.75; N -0.70 2.03 -2.04; Ti -1.43 -2.08 1.57; Ti -2.21 1.89 -0.66; Ti 0.54 -1.98 -2.20; N -2.45 -1.80 -0.04; N -1.25 -1.34 -2.46; Ti 2.68 -0.18 -1.75; Ti -1.53 1.43 2.51; N 0.23 -3.27 -0.64; N 0.49 -2.54 2.14; Ti -0.31 0.52 -3.38; N -2.28 -0.65 2.59; Ti 1.27 -0.98 3.20; N 2.13 2.76 0.83"}, "host_atoms_displaced_over_1_Å_at_the_start": {"N": 2, "Ti": 4}, "rise_in_the_cell's_pressure_on_insertion_GPa": 1.44, "estimated_change_at_a_relaxed_volume_eV": {"solution_energy": -0.07, "barrier": -0.47}, "at_the_top": {"neighbours": {"N": {"count": 3, "shortest_Å": 2.26, "mean_Å": 2.39}, "Ti": {"count": 6, "shortest_Å": 2.62, "mean_Å": 2.99}}, "charge_e": 0.55, "volume_Å³": 20.5, "moment_μB": 0.0, "atoms_near": "N -1.10 1.08 -1.65; N -0.11 -1.28 1.99; N -1.15 1.95 1.15; Ti -2.51 0.75 -0.04; Ti 2.35 -0.35 -1.16; Ti 1.11 -2.38 0.72; N -2.43 -1.30 0.14; N 1.84 1.70 -1.63; Ti -0.59 2.92 -0.78; Ti -1.97 -1.88 2.03; N 3.38 0.09 0.49; Ti 0.96 -0.33 3.30; Ti 0.35 1.59 -3.09; N 1.71 2.86 1.18; Ti -1.79 -3.00 -0.70"}, "moving_most_across_the_top": "the guest", "at_the_end": {"neighbours": {"N": {"count": 3, "shortest_Å": 2.19, "mean_Å": 2.39}, "Ti": {"count": 8, "shortest_Å": 2.71, "mean_Å": 3.02}}, "charge_e": 0.61, "volume_Å³": 19.2, "moment_μB": 0.0}, "jump_Å": 3.64, "neighbours_left_behind": 8, "other_atoms_that_moved_over_1_Å": ["Ti 1.9", "Ti 1.1", "N 1.1"], "band": [[0.0, 0.0], [0.1, 0.24], [0.2, 0.37], [0.2, 1.46], [0.1, 1.3], [0.2, 1.19], [0.2, 0.6], [0.5, 1.19], [1.5, 2.26], [2.7, 2.8], [3.6, 2.63]], "other_bands'_tops_eV": ["2.84", "2.97 (unfinished)", "3.16 (unfinished)", "4.82 (unfinished)"], "proposed_paths_that_gave_no_band": 1, "moved_with_spin": false, "rise_in_the_cell's_pressure_from_start_to_top_GPa": 3.26}}, {"cell": 2, "doubts": ["Some of these results are doubtful; see the notes after them."], "solution_energy_eV": {"r²SCAN": 1.46, "PBEsol": 1.13, "RPBE": 1.83}, "barrier_eV": {"r²SCAN": 2.71, "PBEsol": 2.47, "RPBE": 2.4}, "top_over_the_element_eV": {"r²SCAN": 4.17, "PBEsol": 3.6, "RPBE": 4.23}, "end_over_start_eV": {"r²SCAN": 1.35, "PBEsol": 0.98, "RPBE": 1.31}, "log10_of_the_hop's_rate_per_s": {"100 °C": {"r²SCAN": -23.7, "PBEsol": -20.5, "RPBE": -19.5, "spread": 4.2}, "400 °C": {"r²SCAN": -7.1, "PBEsol": -5.4, "RPBE": -4.8, "spread": 2.3}}, "host_settled_in_another_run_by_eV": {"r²SCAN": 0.24}, "in_r²SCAN": {"start's_distance_from_the_void_Å": 1.0, "at_the_start": {"neighbours": {"Ti": {"count": 8, "shortest_Å": 2.66, "mean_Å": 2.93}}, "charge_e": -0.95, "volume_Å³": 28.0, "moment_μB": 0.0}, "host_atoms_displaced_over_1_Å_at_the_start": {"N": 7, "Ti": 6}, "rise_in_the_cell's_pressure_on_insertion_GPa": 2.04, "estimated_change_at_a_relaxed_volume_eV": {"solution_energy": -0.13, "barrier": -0.12}, "at_the_top": {"neighbours": {"N": {"count": 1, "shortest_Å": 2.26, "mean_Å": 2.26}, "Ti": {"count": 7, "shortest_Å": 2.84, "mean_Å": 3.05}}, "charge_e": -0.11, "volume_Å³": 26.6, "moment_μB": 0.0, "atoms_near": "N -0.95 1.01 -1.79; N -2.52 -0.84 -0.30; Ti 1.76 -2.09 0.77; N -2.27 1.42 0.99; Ti -1.48 -2.49 -0.07; Ti -1.00 1.31 2.47; Ti 2.83 0.03 -0.93; Ti -2.70 1.13 -0.93; Ti 1.12 -2.22 -1.98; N 1.85 -0.47 -2.58; Ti -1.02 -0.29 -3.24; N 0.46 -3.37 -0.30; N 3.33 -0.92 0.74; Ti -0.80 -1.91 2.88; Ti -1.40 3.26 0.38"}, "moving_most_across_the_top": "Ti, 4.6 Å from the guest", "at_the_end": {"neighbours": {"N": {"count": 2, "shortest_Å": 2.18, "mean_Å": 2.21}, "Ti": {"count": 9, "shortest_Å": 2.75, "mean_Å": 3.08}}, "charge_e": 0.0, "volume_Å³": 24.7, "moment_μB": 0.0}, "jump_Å": 3.19, "neighbours_left_behind": 4, "other_atoms_that_moved_over_1_Å": ["Ti 3.3", "N 1.4", "N 1.3"], "band": [[0.0, 0.0], [0.2, 0.39], [0.4, 0.44], [0.3, 0.22], [0.5, 1.11], [0.4, 2.75], [0.4, 0.84], [0.6, 1.31], [0.7, 1.59], [1.9, 1.65], [3.2, 1.3]], "band's_warnings": ["neb_end_point"], "other_bands'_tops_eV": ["4.29 (unfinished)", "4.49 (unfinished)", "4.79 (unfinished)", "5.71 (unfinished)"], "moved_with_spin": false, "rise_in_the_cell's_pressure_from_start_to_top_GPa": 1.0}, "notes_on_the_results": {"doubts": ["The motion across the top is chiefly that of other atoms, so the barrier of the hopping atom's own step may differ."]}}], "run_times": ["a search for paths on the learned potential PET-MAD-S 1.6 (121 atoms): 8,312 s on 16 vCPUs (AMD EPYC).", "r²SCAN relaxations and elastic bands in our DFT code, for a guest in a void, 6 runs (121 atoms): 798 to 2,223 s each on 16 vCPUs (AMD EPYC, AMD EPYC 9755, Intel Xeon 6975P-C, Intel Xeon Platinum 8488C).", "searches for saddles and their ends with a learned potential, and not DFT, 6 runs (121 atoms): 10 to 95 s each on one shared H100.", "r²SCAN relaxations and elastic bands in our DFT code, for a guest in a void, 7 runs (121 atoms): 33 to 54 s each on one H100.", "searches for lower electronic states, and single points in r²SCAN, PBEsol and RPBE, in our DFT code, 3 runs (121 atoms): 97 to 105 s each on one H100.", "searches for lower electronic states, and single points in r²SCAN, PBEsol and RPBE, in our DFT code, 2 runs (120 to 121 atoms): 1,335 to 3,488 s each on 16 vCPUs (AMD EPYC 9755).", "a search for paths on the learned potential PET-MAD-S 1.6, 2 runs (121 atoms): 1,939 to 3,921 s each on 4 vCPUs (AMD EPYC, AMD EPYC 9755).", "r²SCAN relaxation of an element's crystal in our DFT code (1 atoms): 19 s on 8 vCPUs (AMD EPYC).", "PBEsol relaxation of an element's crystal in our DFT code (1 atoms): 16 s on 8 vCPUs (AMD EPYC).", "RPBE relaxation of an element's crystal in our DFT code (1 atoms): 20 s on 8 vCPUs (AMD EPYC).", "searches for lower electronic states, and single points in r²SCAN, PBEsol and RPBE, in our DFT code, 2 runs (120 atoms): 33 to 42 s each on one H200."]}